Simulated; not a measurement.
{"formula": "Sc2Ru3Sn5", "space_group": "I-43m", "property": "Mössbauer parameters", "of": {"nucleus": "99Ru"}, "method": {"name": "r²SCAN", "program": "dft", "known_error": "In our tests its isomer shifts missed 11 measured ones by 0.06 mm/s on average, of a range of 1.9."}, "notes": ["The parameters are for atoms at rest. Velocities are for the γ ray of 89.4 keV. The coupling is eQVzz, for the excited level's tabulated quadrupole moment Q of +231 mb (Stone, IAEA, INDC(NDS)-0833, 2021).", "The isomer shift is against Ru metal, from the density at the nucleus by a straight line that is fitted to the measured shifts of 11 sites. Four of those are complex ions, which we calculated in salts of our own choice. We haven't compared this nucleus's calculated couplings with measured ones.", "Spin–orbit coupling is left out, which can move the gradients at and beside Sn. In our tests it moved some heavy elements' by next to nothing, and Bi's in Bi₂Se₃ by over half."], "structure": {"cell": {"a": 9.323}, "sites": [["Sc", "8c", 0.1877, 0.1877, 0.1877], ["Ru", "12e", 0.3448, 0, 0], ["Sn", "8c", 0.3738, 0.3738, 0.3738], ["Sn", "12d", 0.25, 0.5, 0]], "relaxed_in": "r²SCAN", "starting_structure": "a guess, made by putting other elements into another crystal's structure, and relaxing or resizing it with learned potentials"}, "values": {"sites": {"Ru": {"isomer_shift_mm_per_s": -0.48, "quadrupole_coupling_mm_per_s": 0.63, "Vzz_1e21_V_per_m2": 8.16, "asymmetry": 0.02, "Vzz_axis": "along ⟨110⟩"}}}, "ground_state": {"method": "r²SCAN", "program": "dft", "energy_above_hull_meV_per_atom": 36, "magnetic_order": "none"}, "notes_on_the_results": {"notes": ["By Löwdin's projections, Ru's d orbitals hold 7.62 electrons, and dxy + dx²−y² − (dxz + dyz)/2 − dz² is +0.10, with z along the axis of Vzz. These counts move charge from anions to cations, so they compare only between sites with like neighbours, and to about 0.03 electron. A positive imbalance makes Vzz more positive, but uneven p orbitals, which aren't counted, often outweigh it."]}, "run_times": {"this_property": ["r²SCAN single point with electric field gradients (20 atoms, 8×8×8 k-mesh): 32 s on 16 vCPUs (Intel Xeon).", "r²SCAN single point with electric field gradients (20 atoms, 6×6×6 k-mesh): 68 s on 4 vCPUs (Intel Xeon).", "r²SCAN single point (20 atoms, 6×6×6 k-mesh): 58 s on 4 vCPUs (AMD EPYC).", "Together these used 17 vCPU-minutes."]}}